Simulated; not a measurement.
{"formula": "CrSnO4", "space_group": "Cmmm", "property": "surface energy and work function", "of": {"face": "(1 1 0)", "terminations": ["O, with Cr at 0.84 Å beneath it as cut", "O, with Sn at 0.95 Å beneath it as cut"]}, "method": {"name": "r²SCAN on a slab", "program": "dft", "known_error": "In our r²SCAN tests on four faces of Fe and Ni, work functions were 0.25 to 1.0 eV too low, and Fe's mean surface energy matched measurement; other magnets' are untested."}, "notes": ["The slab was started in the crystal's magnetic order, and no other was tried at the face.", "The surface stress is rough: in our test on one face of a metal, it went from 0.8 to 1.9 N/m with the mesh and the thickness.", "The moments are sizes, for each element's outermost atoms, however deep those lie. Each is within a sphere whose radius is about 0.4 of its atom's shortest bond, so a change in that bond at the face changes the value by that alone.", "The cut breaks 7.1 Cr–O (1.91 Å) and 7.1 Sn–O (2.08 Å) bonds per nm², for the two new faces together.", "The slab's two sides differ, so its energy and stress are their means, and any pair of numbers is in the order of the terminations.", "The slab's atoms weren't shaken in DFT, so any distortion that orders the orbitals at the face may have been missed. In our tests with a U on six faces whose ions have a choice of orbitals, shaking lowered two surface energies, by 12 and 23%.", "The slab is bare and stoichiometric. A learned potential (PET-OMat) chose its cut and starting positions, from which r²SCAN relaxed it, with its middle held. A reconstruction may have been missed, and no other thickness was tried.", "The values leave out spin–orbit coupling.", "The remaining notes are on the crystal's structure and ground state.", "Without a U, r²SCAN can turn an insulating oxide or halide with moments into a metal.", "r²SCAN can give a metal moments that are too large, or that the real one lacks, and can choose the wrong order."], "caution": "Some of these results are doubtful; see the notes after them.", "structure": {"cell": {"a": 6.502, "b": 6.549, "c": 3.053}, "sites": [["Cr", "2a", 0, 0, 0], ["Sn", "2c", 0.5, 0, 0.5], ["O", "4g", 0.2944, 0, 0], ["O", "4j", 0, 0.1817, 0.5]], "relaxed_in": "r²SCAN", "starting_structure": "a calculated one, made by putting other elements into a structure from the Materials Project or the Crystallography Open Database and relaxing it with the learned potential PET-OMat", "slab": {"atoms": 18, "thickness_A": 13.8, "surface_cell": {"a": 3.05, "b": 4.61, "gamma": 90.0}}}, "values": {"mean_surface_energy_J_per_m2": 1.27, "work_function_eV": [6.4, 7.73], "mean_tensile_surface_stress_averaged_over_directions_N_per_m": 1.5, "outer_atoms_move_out_from_slab_middle_A": [{"O": 0.01}, {"O": 0.14}], "moment_within_spheres_of_topmost_atoms_μB": [{"Cr": 1.79}, {"Cr": 1.79}], "their_moment_within_spheres_in_the_crystal_μB": [{"Cr": 1.85}, {"Cr": 1.85}]}, "ground_state": {"method": "r²SCAN", "program": "dft", "energy_above_hull_meV_per_atom": 89, "magnetic_order": "ferromagnetic"}, "notes_on_the_results": {"notes": ["In r²SCAN+U (U = 1 eV on Cr) the crystal has a gap of 0.33 eV. Here it's relaxed and cut without the U, which our slabs keep only for closed shells, or for magnets with a clear gap. The slab's d or f electrons may still have settled in other orbitals than the crystal's, which isn't checked directly.", "The remaining notes are on the crystal's structure and ground state.", "Another structure of this formula, one from Alexandria in space group P2_1/c, lies 16 meV per atom below the crystal."]}, "run_times": {"this_property": ["The learned potential PET-OMat, first guess at the structure, which DFT may not use (6 atoms): 8 s on 4 vCPUs (Intel Xeon).", "The learned potential PET-OMat, screening and relaxations of candidate slabs, 3 runs (at most 96 atoms): from 39 s (1 face) to 5.7 min (13 faces) on 16 vCPUs (AMD EPYC), summing to 7.0 min.", "r²SCAN relaxation in a fixed cell, 3 runs (spin-polarised, cell with vacuum): from 33 s (18 atoms, 96 k-points, 6 steps) to 46 s (24 atoms, 72 k-points, 6 steps) on 16 vCPUs (AMD EPYC), summing to 2.0 min.", "r²SCAN single point, 6 runs (spin-polarised): from 19 s (6 atoms, 3,240 k-points) to 60 s (18 atoms, 216 k-points, cell with vacuum) on 16 vCPUs (AMD EPYC), summing to 3.3 min.", "Together these used 3.3 vCPU-hours.", "These runs were for 3 cuts of its faces together."]}}